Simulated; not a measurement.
{"formula": "Sn3GeTe4", "space_group": "P4/mmm", "property": "surface energy and work function", "of": {"face": "(1 1 0)", "termination": "Sn3GeTe4, with Sn3GeTe4 at 3.12 Å beneath it as cut"}, "method": {"name": "r²SCAN+rVV10 on a slab", "program": "dft", "known_error": "In our r²SCAN tests, work functions were 0.2 eV too low on average and up to 0.7 (37 faces of 16 crystals), and five elements' mean surface energies within 21% of measurement; compounds' are untested."}, "notes": ["The surface stress is rough: in our test on one face of a metal, it went from 0.8 to 1.9 N/m with the mesh and the thickness.", "The cut breaks 7.7 Sn–Te (3.12 Å) and 2.6 Ge–Te (3.12 Å) bonds per nm², for the two new faces together.", "The slab is bare and stoichiometric. A learned potential (PET-OMat) chose its cut and starting positions, from which r²SCAN+rVV10 relaxed it, with its middle held. A reconstruction may have been missed, and no other thickness was tried.", "The values leave out spin–orbit coupling."], "caution": "Some of these results are doubtful; see the notes after them.", "values": {"surface_energy_J_per_m2": 0.32, "work_function_eV": null, "tensile_surface_stress_averaged_over_directions_N_per_m": -0.1, "outer_atoms_move_out_from_slab_middle_A": {"Sn": -0.15, "Ge": -0.38, "Te": {"least": -0.31, "greatest": -0.06}}}, "structure": {"cell": {"a": 4.416, "c": 12.463}, "sites": [["Sn", "1a", 0, 0, 0], ["Sn", "2h", 0.5, 0.5, 0.2531], ["Ge", "1b", 0, 0, 0.5], ["Te", "1c", 0.5, 0.5, 0], ["Te", "1d", 0.5, 0.5, 0.5], ["Te", "2g", 0, 0, 0.2581]], "relaxed_in": "r²SCAN+rVV10", "starting_structure": "a calculated one from the Alexandria database", "slab": {"atoms": 32, "thickness_A": 12.5, "surface_cell": {"a": 6.24, "b": 12.46, "gamma": 90.0}}}, "ground_state": {"method": "r²SCAN+rVV10", "program": "dft", "energy_above_hull_meV_per_atom": 31, "magnetic_order": "none"}, "notes_on_the_results": {"notes": ["The crystal has next to no gap, but the slab has one of 0.59 eV, and its Fermi level is taken at the middle of that. So its levels are unreliable, and aren't given as values.", "The atoms of so soft a crystal can stay where the learned potential left them, with forces under the limit, so the outer atoms' moves are unsure.", "The remaining notes are on the crystal's structure and ground state.", "The ground state's bands, in r²SCAN+rVV10, touch or overlap only slightly, and that functional can close a real gap."]}, "run_times": {"this_property": ["The learned potential PET-OMat, first guess at the structure, which DFT may not use (8 atoms): 10 s on 4 vCPUs (AMD EPYC).", "The learned potential PET-OMat, screening and relaxations of candidate slabs, 3 runs (at most 112 atoms): from 34 s (1 face) to 3.0 min (14 faces) on 16 vCPUs, summing to 4.2 min.", "r²SCAN+rVV10 relaxation in a fixed cell, 6 runs (cell with vacuum): from 11 s (8 atoms, 81 k-points, 4 steps) to 67 s (24 atoms, 27 k-points, 8 steps) on 16 vCPUs, summing to 3.6 min.", "r²SCAN+rVV10 single point, 2 runs (8 atoms, 169 k-points, cell with vacuum): 24 s each on 4 vCPUs (AMD EPYC).", "r²SCAN+rVV10 single point, 8 runs: from 10 s (8 atoms, 1,014 k-points) to 48 s (24 atoms, 65 k-points, cell with vacuum) on 16 vCPUs (AMD EPYC), summing to 4.0 min.", "r²SCAN+rVV10 single point with band energies, 6 runs (cell with vacuum): from 10 s (8 atoms, 169 k-points, bands at 23 k-points) to 81 s (24 atoms, 65 k-points, bands at 21 k-points) on 16 vCPUs (AMD EPYC), summing to 4.1 min.", "Together these used 4.3 vCPU-hours.", "These runs were for 6 cuts of its faces together."]}}